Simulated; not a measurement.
{"formula": "MnO", "space_group": "Fm-3m", "property": "sound speeds, the Debye temperature, and rough estimates of the thermal conductivity", "method": {"name": "Christoffel's equation for sound, starting from the crystal as relaxed in RPBE", "program": "dft", "run_in": "RPBE", "by_quantity": ["Debye temperature, longitudinal speed of sound, transverse speed of sound: RPBE, from the elastic constants"], "in_general": "The elastic constants, from strained cells in the ground state's own method, give the speeds and the Debye temperature. Cahill's model gives the conductivity of a glass, and Slack's formula a rough one for the crystal, with no scattering calculated and the anharmonicity guessed from Poisson's ratio. In our test on 51 measured crystals, with r²SCAN's elastic constants, Slack's was typically off by a factor of 2.6, either way. The ground state's own program gives the stresses. Our own scripts fit the elastic constants to them, and apply the published formulas."}, "values": {"longitudinal_sound_speed_of_a_polycrystal_in_km/s": 6.04, "shear_sound_speed_of_a_polycrystal_in_km/s": 2.82, "Debye_mean_of_the_sound_speeds_in_km/s": 3.13, "highest_sound_speed_in_any_direction_in_km/s": 6.45, "lowest_sound_speed_in_any_direction_in_km/s": 2.11, "acoustic_impedance_of_a_polycrystal_in_MRayl": 31.5, "Debye_temperature_from_the_elastic_constants_in_K": 415, "least_lattice_thermal_conductivity_at_300_K_by_Cahill's_model_in_W/(m_K)": 1.09, "lattice_thermal_conductivity_at_300_K_by_Slack's_formula_in_W/(m_K)": 7.2}, "structure": {"cell": {"a": 4.489}, "sites": [["Mn", "4a", 0, 0, 0], ["O", "4b", 0.5, 0.5, 0.5]], "relaxed_in": "RPBE", "starting_structure": "a measured one from the Crystallography Open Database"}, "notes_on_the_results": {"notes": ["Sound, from the elastic constants by the DFT code's RPBE: in a polycrystal 6.04 km/s lengthwise and 2.82 in shear, from a bulk modulus of 135 GPa, a shear modulus of 41.3 GPa and a density of 5.21 g/cm³. Its acoustic impedance is 31.5 MRayl.", "The three waves' speeds in km/s are 5.65, 3.42 and 3.42 along a. Over all directions they range from 2.11 to 6.45.", "Debye temperature: 415 K, from a mean speed of 3.13 km/s, which is over the single crystal's directions and weights the slowest waves most.", "Cahill's model gives 1.09 W/(m K) at 300 K for the conductivity that its lattice would have as a glass, which is roughly the least that it could have.", "Slack's formula gives 7.2 W/(m K) at 300 K, for 2 atoms in the primitive cell and a Grüneisen parameter of 2.23, which is only guessed from Poisson's ratio, 0.36. No scattering of phonons was calculated."]}, "run_times": {"this_calculation": ["RPBE relaxation in a fixed cell for the elastic constants, 4 runs (4 atoms, 1,323 k-points, spin-polarised, 1 step): 4 to 6 s each on 16 vCPUs, summing to 18 s.", "RPBE relaxation in a fixed cell for the elastic constants (4 atoms, 1,323 k-points, spin-polarised, 1 step): 3 s on 4 vCPUs (AMD EPYC).", "Together these used 5.0 vCPU-minutes."]}}